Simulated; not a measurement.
{"formula": "Bi12TiO20", "space_group": "I23", "property": "the elastic constants, and the bulk, shear and Young's moduli, in a hybrid", "method": {"name": "small strains in a hybrid, starting from the crystal as relaxed in B3LYP", "program": "dft", "run_in": "B3LYP", "in_general": "The crystal is strained slightly along each independent direction, in the hybrid that relaxed it and its own magnetic order. Each cell's atoms are relaxed on a coarse k-mesh, and r²SCAN's change of stress on a fine one corrects for that, except in a magnetic or correlated insulator, or where a strain nearly closes r²SCAN's gap. The moduli are Hill's means at 0 K. The DFT code relaxes the crystal and each strained cell's atoms, and gives the stresses. Our own scripts combine them and fit the constants."}, "values": {"bulk_modulus_in_GPa": null, "shear_modulus_in_GPa": null, "Young's_modulus_in_GPa": null}, "structure": {"cell": {"a": 10.423}, "sites": [["Bi", "24f", 0.0183, 0.1789, 0.3177], ["Ti", "2a", 0, 0, 0], ["O", "8c", 0.1923, 0.1923, 0.1923], ["O", "8c", 0.3984, 0.3984, 0.3984], ["O", "24f", 0.0128, 0.3668, 0.7384]], "relaxed_in": "B3LYP", "starting_structure": "a calculated one from the Materials Project"}, "notes_on_the_results": {"notes": ["There are no elastic constants in B3LYP. The strained cells are first relaxed in r²SCAN, from the hybrid's structure. There a strain of about 1% moves atoms by up to 0.21 Å, too far for the stresses to be taken as linear in it. So in that functional, and at that lattice, the crystal is very soft along that motion, or unstable."]}, "run_times": {"this_calculation": ["r²SCAN relaxation in a fixed cell for the elastic constants, 3 runs (33 atoms, 32 k-points): from 28 s (6 steps) to 1.8 min (7 steps) on 16 vCPUs, summing to 3.5 min."]}}